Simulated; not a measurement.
{"formula": "RbNiF3", "space_group": "Pm-3m", "property": "electric field gradients and quadrupole couplings", "method": {"name": "r²SCAN+U (U = 2.4 eV on Ni)", "program": "dft", "known_error": "In our tests on 74 crystals, none a known magnet or with a U, 83 quadrupole couplings lay typically 10% from the measured ones, but small ones can be far off, and in four salts with nearly degenerate d orbitals Fe's Mössbauer splittings were mostly 1.6 to 3 times too large."}, "notes": ["The gradients are for atoms at rest. Vzz is the tensor's principal value of largest size.", "The gradients are those of the magnetic state, whose order, uneven filling of the orbitals or slight distortion can give a site a gradient or an asymmetry that the structure's symmetry forbids. Where it makes a site's atoms differ, the largest is given.", "The remaining notes are on the crystal's structure and ground state.", "In our tests on five chlorides and bromides, the gap in r²SCAN with a U was up to 1.5 eV too narrow. We have tested no fluoride, whose gap may be several eV too narrow.", "r²SCAN+U can choose the wrong magnetic order, or give one to a crystal that really has none."], "values": {"sites": {"Rb": {"Vzz_1e21_V_per_m2": 0.0}, "Ni": {"Vzz_1e21_V_per_m2": 0.0}, "F": {"Vzz_1e21_V_per_m2": 11.5, "asymmetry": 0.0, "Vzz_axis": "along ⟨100⟩ (towards a neighbouring Ni)"}}}, "structure": {"cell": {"a": 4.078}, "sites": [["Rb", "1a", 0, 0, 0], ["Ni", "1b", 0.5, 0.5, 0.5], ["F", "3c", 0, 0.5, 0.5]], "relaxed_in": "r²SCAN+U (U = 2.4 eV on Ni)", "starting_structure": "a calculated one from the Materials Cloud three-dimensional crystals database, as copied in the data set Massive Atomic Diversity"}, "ground_state": {"method": "r²SCAN+U", "program": "dft", "energy_above_hull_meV_per_atom": 0, "magnetic_order": "antiferromagnetic"}, "notes_on_the_results": {"notes": ["Among the atoms of F, Vzz lies along 3 different directions.", "By Löwdin's projections, F's p orbital along the axis of Vzz holds 1.83 electrons, and the two across it 1.97 each on average. These counts move charge from anions to cations, so they compare only between sites with like neighbours, and to about 0.03 electron. In our tests an imbalance of under 0.2 electron followed the gradient poorly."]}, "run_times": {"this_property": ["r²SCAN+U single point with electric field gradients (10 atoms, 7×7×7 k-mesh, spin-polarised): 10 s on 4 vCPUs (AMD EPYC).", "r²SCAN+U single point (10 atoms, 7×7×7 k-mesh, spin-polarised): 16 s on 4 vCPUs (AMD EPYC).", "Together these used 1.7 vCPU-minutes."]}}